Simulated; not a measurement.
{"formula": "Nb2NiSe2S4", "space_group": "C2/m", "property": "lattice thermal conductivity", "of": {"temperature_K": 300}, "method": {"name": "harmonic phonons by finite displacements in r²SCAN+rVV10", "program": "Our DFT code for the forces and phonopy 4.13 for the interpolation, with our own scripts for the force constants and sums", "known_error": "In our tests of r²SCAN, 11 of 136 crystals with a measured structure had an imaginary mode, and in 7 crystals whose lowest mode was at 20i to 73i cm⁻¹, VASP's lay within 9 cm⁻¹ of it."}, "notes": ["The electrons are smeared by 0.15 eV, which weakens any anomaly that comes from the Fermi surface.", "In a metal an imaginary mode can depend on the functional: in our test on a compound without moments, one of about 70i cm⁻¹ in r²SCAN was a real 75 in PBEsol.", "The k-points can move a metal's low modes far: in our tests a denser mesh raised one by half in one metal, and made a large imaginary one real in another.", "Wavevectors q are in the reciprocal axes of the conventional cell."], "values": {"conductivity_W_per_m_K": null}, "structure": {"cell": {"a": 12.322, "b": 3.33, "c": 10.428, "beta": 121.62}, "sites": [["Ni", "2a", 0, 0, 0], ["Nb", "4i", 0.313, 0, 0.7049], ["Se", "4i", 0.2206, 0, 0.1268], ["S", "4i", 0.0121, 0, 0.2166], ["S", "4i", 0.3431, 0, 0.4744]], "relaxed_in": "r²SCAN+rVV10", "starting_structure": "a calculated one from the Open Quantum Materials Database"}, "ground_state": {"method": "r²SCAN+rVV10", "program": "our DFT code", "energy_above_hull_meV_per_atom": 48, "magnetic_order": "none"}, "notes_on_the_results": {"notes": ["No conductivity was calculated, since the Boltzmann equation needs every phonon to be real.", "There are imaginary modes at 2 of the 6 wavevectors that were calculated. The lowest calculated mode is 22i cm⁻¹ at q = (1/2, 1/2, 0). It has 70% of its kinetic energy on Se, 17% on Ni and 12% on S. Se moves furthest. So the crystal, as calculated, would probably distort at 0 K, unless zero-point motion prevents it. Heat can make such a structure stable, which harmonic phonons can't show."]}, "run_times": {"this_property": ["Our DFT code, r²SCAN+rVV10 single point, 142 runs: from 15 s (9 atoms, 336 k-points) to 2.9 min (18 atoms, 432 k-points) on 16 vCPUs, summing to 2.9 h.", "phonopy, phonon spectrum and thermal properties from given force constants (9 atoms): 2 s on 4 vCPUs (Intel Xeon).", "phonopy, phonon density of states from given force constants (9 atoms): 2 s on 4 vCPUs (Intel Xeon).", "Together these used 46 vCPU-hours."]}}